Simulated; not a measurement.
{"formula": "CaSnSe3", "space_group": "R-3", "property": "relaxed structure and formation energy", "method": {"name": "r²SCAN+rVV10", "program": "dft"}, "notes": ["A learned potential took the relaxation's first steps, and DFT finished it. No distortion of lower symmetry was looked for, except any that an order of spins or orbitals brings, so the crystal may be unstable against one.", "The values with spin–orbit coupling rest on a further run, with no atom moved. All the others leave it out.", "The hull is built from a list of measured and predicted phases of these elements, in the same method. Most of those were relaxed by a learned potential and then loosely by DFT, which in a few left the potential's cell as it was.", "The formation energy is relative to fcc Ca, grey Sn and trigonal Se.", "Our list of phases has no other structure of this formula, so none was compared.", "The gap in r²SCAN+rVV10 is typically 20 to 30% too narrow, by our tests."], "structure": {"cell": {"a": 6.995, "c": 19.361}, "sites": [["Ca", "6c", 0, 0, 0.1437], ["Sn", "6c", 0, 0, 0.3416], ["Se", "18f", 0.0166, 0.3792, 0.9201]], "relaxed_in": "r²SCAN+rVV10", "before_relaxation": {"source": "a calculated one from the Alexandria database", "space_group": "R-3", "cell": {"a": 7.093, "c": 19.593}, "sites": [["Ca", "6c", 0, 0, 0.1421], ["Sn", "6c", 0, 0, 0.3427], ["Se", "18f", 0.0204, 0.3832, 0.9196]]}}, "values": {"formation_energy_eV_per_atom": -1.09, "energy_above_hull_meV_per_atom": 110, "cohesive_energy_eV_per_atom": 3.85, "band_gap_eV": 1.28, "gap_is_direct": false, "least_direct_gap_eV": 1.47, "density_g_per_cm3": 4.81, "volume_Å3_per_atom": 27.34, "magnetic_order": "none", "formation_energy_with_spin_orbit_eV_per_atom": -1.087, "band_gap_with_spin_orbit_eV": 1.23, "least_direct_gap_with_spin_orbit_eV": 1.36, "dimensions_of_bonding": 3, "is_polar": false, "nearest_neighbours_Å": {"Sn–Se": 2.69, "Ca–Se": 2.88}, "neighbours": {"Ca": "6 Se (3 at 2.88 and 3 at 3.00 Å) [CaSe₆ octahedron, angles 75 to 103°]", "Sn": "6 Se (3 at 2.69 and 3 at 2.72 Å) [SnSe₆ octahedron, angles 83 to 97°]", "Se": "2 Sn at 2.69 and 2.72 Å and 2 Ca at 2.88 and 3.00 Å"}, "shortest_distances_of_other_pairs_Å": {"Ca–Sn": 3.83}, "lowest_mixture_of_other_formulas": [{"formula": "SnSe2", "space_group": "P-3m1", "share_of_atoms": 0.6, "formation_energy_eV_per_atom": -0.443, "structure_is_from": "the Materials Project"}, {"formula": "CaSe", "space_group": "Fm-3m", "share_of_atoms": 0.4, "formation_energy_eV_per_atom": -2.337, "structure_is_from": "the Materials Project"}], "energy_above_that_mixture_meV_per_atom": 110}, "notes_on_the_results": {"notes": ["Through its 6 Se, Ca shares a face with 1 Sn, edges with 3 Ca, and corners with 9 Sn. Through its 6 Se, Sn shares a face with 1 Ca, edges with 3 Sn, and corners with 9 Ca.", "No moments survive from a start with parallel spins.", "The band gap is indirect, from a point near k = (0.22, −0.11, 0.83) to Γ. The least direct gap lies at Γ. Here k is in the reciprocal axes of the conventional cell."], "on_the_method": {"known_error": "On compounds with a large volume per atom in our tests, it missed measured formation enthalpies by 0.06 eV per atom and volumes by 1.7% on average. Its competing phases and elements may have used any of our builds. Put on one zero, their energies agreed within 0.13 meV per atom in nine of ten, but about one magnetic run in fifty ended in another state."}}, "run_times": {"relaxation_and_ground_state": ["The learned potential PET-MAD, first guess at the structure, which DFT may not use (10 atoms): 11 s on 4 vCPUs (AMD EPYC).", "r²SCAN+rVV10 single point, 3 runs (10 atoms): from 7 s (25 k-points) to 22 s (50 k-points, spin-polarised) on 4 vCPUs (AMD EPYC), summing to 44 s.", "r²SCAN+rVV10 relaxation (10 atoms, 50 k-points, 6 steps): 6 s on 16 vCPUs (AMD EPYC).", "r²SCAN+rVV10 single point with band energies, 4 runs (10 atoms, 50 k-points): from 13 s (bands at 15 k-points) to 18 s (bands at 32 k-points) on 4 vCPUs (AMD EPYC), summing to 66 s.", "r²SCAN+rVV10+SOC single point with band energies (10 atoms, 25 k-points, bands at 9 k-points): 8 s on 16 vCPUs (AMD EPYC).", "Together these used 12 vCPU-minutes."]}}